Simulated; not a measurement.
{"formula": "NbCoNiRh", "space_group": "Pmmm", "property": "electric field gradients and quadrupole couplings", "method": {"name": "r²SCAN", "program": "our DFT code", "known_error": "In our tests on 74 crystals, none a known magnet or with a U, 83 quadrupole couplings lay typically 10% from the measured ones, but small ones can be far off, and in four salts with nearly degenerate d orbitals Fe's Mössbauer splittings were mostly 1.6 to 3 times too large."}, "notes": ["The gradients are for atoms at rest. Vzz is the tensor's principal value of largest size. A coupling is the size of eQVzz/h, for the isotope's tabulated quadrupole moment Q (Stone, IAEA, INDC(NDS)-0833, 2021).", "The gradient at Ni is less sure than the known error says. In our repeats of gradients over 0.3 × 10²¹ V/m² that passed our other checks, our DFT code's and VASP's sizes differed by over a quarter at 17 of 48 sites of Ni and 12 of 44 of Ir, against 4% of all others.", "The gradients are those of the magnetic state, whose order, uneven filling of the orbitals or slight distortion can give a site a gradient or an asymmetry that the structure's symmetry forbids. Where it makes a site's atoms differ, the largest is given. An NQR line leaves out the hyperfine field of that order, which would split it.", "The remaining notes are on the crystal's structure and ground state.", "r²SCAN puts the magnetic metals Cr, Fe and Co too low in energy beside many of their compounds, so one that has been made can seem unstable, most of all where that element is among its competing phases.", "r²SCAN can give a metal moments that are too large, or that the real one lacks, and can choose the wrong order."], "caution": "Some of these results are doubtful; see the notes after them.", "structure": {"cell": {"a": 3.669, "b": 3.73, "c": 3.77}, "sites": [["Nb", "1a", 0, 0, 0], ["Co", "1f", 0.5, 0.5, 0], ["Ni", "1g", 0, 0.5, 0.5], ["Rh", "1d", 0.5, 0, 0.5]], "relaxed_in": "r²SCAN", "starting_structure": "a calculated one from the Alexandria database"}, "values": {"sites": {"Nb": {"Vzz_1e21_V_per_m2": 0.78, "asymmetry": 0.48, "Vzz_axis": "along b", "isotope": "93Nb", "quadrupole_coupling_size_MHz": 6.03, "highest_NQR_line_MHz": 0.985}, "Co": {"Vzz_1e21_V_per_m2": 3.34, "asymmetry": 0.52, "isotope": "59Co", "quadrupole_coupling_size_MHz": 34.0, "highest_NQR_line_MHz": 7.07}, "Ni": {"Vzz_1e21_V_per_m2": 1.73, "asymmetry": 0.52, "isotope": "61Ni", "quadrupole_coupling_size_MHz": 6.77, "highest_NQR_line_MHz": 3.53}, "Rh": {"Vzz_1e21_V_per_m2": -5.15, "asymmetry": 0.5}}}, "ground_state": {"method": "r²SCAN", "program": "our DFT code", "energy_above_hull_meV_per_atom": 19, "magnetic_order": "ferromagnetic"}, "notes_on_the_results": {"notes": ["By Löwdin's projections, Nb's d orbitals hold 4.31 electrons, and dxy + dx²−y² − (dxz + dyz)/2 − dz² is −0.03, with z along the axis of Vzz. These counts move charge from anions to cations, so they compare only between sites with like neighbours, and to about 0.03 electron. A positive imbalance makes Vzz more positive, but uneven p orbitals, which aren't counted, often outweigh it.", "At Co, Ni and Rh, a coarser mesh of k-points may change the gradient by up to a quarter, or by 0.04 × 10²¹ V/m² where it is small."]}, "run_times": {"this_property": ["Our DFT code, r²SCAN single point with electric field gradients, 2 runs (4 atoms, spin-polarised): 81 s (7,260 k-points) and 2.9 min (19,404 k-points) on 16 vCPUs (AMD EPYC).", "Our DFT code, r²SCAN single point (4 atoms, 4,056 k-points, spin-polarised): 51 s on 16 vCPUs (AMD EPYC).", "Together these used 81 vCPU-minutes."]}}